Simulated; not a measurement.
{"formula": "Cs2SnI6", "space_group": "Fm-3m", "property": "relaxed structure and ground state", "method": {"name": "RPBE", "program": "dft", "in_general": "The crystal is relaxed with density functional theory in a plane-wave PAW code, using RPBE, a GGA functional, with spin. DFT starts from a learned potential's guess (PET-MAD or PET-OMat) where that lies near the starting structure, and from the starting structure too where the guess goes far. A few collinear magnetic orders are tried wherever a moment survives, and the relaxation keeps the starting symmetry unless such an order lowers it. All this is at 0 K, for perfectly ordered crystals, without zero-point energy, spin–orbit coupling, a Hubbard U or long-range dispersion forces.", "caveats": ["Spin–orbit coupling, which is left out, may narrow this gap. In our tests on 207 iodides, pooled over methods from PBE and r²SCAN to hybrids and G₀W₀, it took 0.2 eV off the gap in the median, and up to 0.5."]}, "values": {"volume_Å3_per_atom": 57.17, "density_g_per_cm3": 3.7, "formation_energy_eV_per_atom": -0.922, "band_gap_eV": 0.65, "least_direct_gap_eV": 0.65, "magnetic_order": "none"}, "structure": {"cell": {"a": 12.72}, "sites": [["Cs", "8c", 0.25, 0.25, 0.25], ["Sn", "4a", 0, 0, 0], ["I", "24e", 0.2312, 0, 0]], "relaxed_in": "RPBE", "starting_structure": "a measured one from the Crystallography Open Database", "before_relaxation": {"space_group": "Fm-3m", "cell": {"a": 11.628}, "sites": [["Cs", "8c", 0.25, 0.25, 0.25], ["Sn", "4a", 0, 0, 0], ["I", "24e", 0.2454, 0, 0]]}}, "measured": ["Measured at an unlisted temperature: a = 11.628 Å (Stoumpos et al., Inorganic Chemistry, 2013; COD 4335642). The relaxed volume is 30.9% larger. In the measured cell, the relaxed fractional coordinates put every atom within 0.17 Å of its measured place."], "notes_on_the_results": {"notes": ["Relaxed Cs₂SnI₆: space group Fm-3m, 9 atoms in the primitive cell, 57.17 Å³ per atom, 3.70 g/cm³", "Neighbours: Cs has 12 I at 4.50 Å [CsI₁₂ cuboctahedron]. Sn has 6 I at 2.94 Å [SnI₆ octahedron]. I has 1 Sn at 2.94 Å and 4 Cs at 4.50 Å.", "Formation energy: −0.922 eV per atom, from bcc Cs (space group Im-3m), grey Sn (space group Fd-3m) and solid I₂ (space group Cmce).", "Magnetism: no moments survive from a start with parallel spins.", "Band gap (RPBE): 0.65 eV, direct, at Γ. Spin–orbit coupling, which is left out, may narrow this gap. In our tests on 207 iodides, pooled over methods from PBE and r²SCAN to hybrids and G₀W₀, it took 0.2 eV off the gap in the median, and up to 0.5."]}, "run_times": {"this_calculation": ["RPBE single point (9 atoms, 3×3×3 k-mesh, spin-polarised): 7 s on 4 vCPUs (Intel Xeon).", "RPBE relaxation, 3 runs (9 atoms): from 10 s (4×4×4 k-mesh, 2 steps) to 14 s (4×4×4 k-mesh, 6 steps) on 4 vCPUs (Intel Xeon), summing to 35 s.", "RPBE single point with band energies, 2 runs (9 atoms, 4×4×4 k-mesh): 8 s (bands at 2 k-points) and 11 s (bands at 20 k-points) on 4 vCPUs (Intel Xeon).", "Together these used 4.1 vCPU-minutes."]}}